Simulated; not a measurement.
{"formula": "CsNpO2(CO3)", "space_group": "P6_3/mmc", "property": "Bader charges", "method": {"name": "r²SCAN+U (U = 1 eV on Np), with Bader's analysis of the density", "program": "our DFT code", "known_error": "In our tests on over 100 crystals, our DFT code's and VASP's mean charges of an element differed by 0.01 e in the median, and by about 0.3 e at most, in perchlorates, where our DFT code's match a calculation with all the electrons."}, "notes": ["Sites are numbered by element in the order of the structure's list, and are given only where an element's atoms differ by 0.05 e or more.", "A Bader charge is not an oxidation state: in a salt it's usually smaller, and in an alloy it also counts how the atoms share the space.", "Our own script averages the atoms' charges, and gives any maximum of the density on a bond between two like atoms of a non-metal or metalloid to those atoms.", "The values leave out spin–orbit coupling.", "The remaining notes are on the crystal's structure and ground state.", "The ground state's moments on neptunium are the spins alone, without the orbital moments that spin–orbit coupling brings. The real moments on neptunium, and their order, may be quite different, or they may vanish.", "r²SCAN+U can choose the wrong magnetic order, or give one to a crystal that really has none."], "caution": "The crystal's structure or ground state is in some doubt; see the notes after the results.", "values": {"mean_charges_e": {"Cs": 0.91, "Np": 2.65, "C": 2.35, "O": -1.18}, "charges_of_unlike_sites_e": {"O1": -1.02, "O2": -1.29}, "mean_basin_volumes_Å3": {"Cs": 35.7, "Np": 15.9, "C": 3.5, "O": 16.3}}, "structure": {"cell": {"a": 5.136, "c": 12.129}, "sites": [["Cs", "2a", 0, 0, 0], ["Np", "2c", "1/3", "2/3", 0.25], ["C", "2d", "1/3", "2/3", 0.75], ["O", "4f", "1/3", "2/3", 0.0999], ["O", "6h", 0.811, 0.622, 0.25]], "relaxed_in": "r²SCAN+U (U = 1 eV on Np)", "starting_structure": "a guess, made by putting other elements into another crystal's structure, and relaxing or resizing it with learned potentials"}, "ground_state": {"method": "r²SCAN+U", "program": "our DFT code", "energy_above_hull_meV_per_atom": 0, "magnetic_order": "ferromagnetic", "kind_of_order_is_decided_in_this_method": false}, "notes_on_the_results": {"notes": ["The remaining notes are on the crystal's structure and ground state.", "The magnetic order is undecided, since the lowest states are too close to rank with confidence.", "An order of the f orbitals strains the crystal by up to 0.4% and shifts atoms by up to 0.03 Å, which is averaged out in the structure that is given."]}, "run_times": {"this_property": ["Our DFT code, r²SCAN+U single point with Bader charges (16 atoms, 147 k-points, spin-polarised): 29 s on 16 vCPUs (AMD EPYC)."]}}